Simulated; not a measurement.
{"formula": "SrAgSF", "space_group": "P4/nmm", "property": "elastic stiffness", "method": {"name": "r²SCAN, from the stresses under strains of about 1% with the atoms relaxed, at 0 K", "program": "dft", "known_error": "In our tests of r²SCAN on semiconductors and insulators without moments, the bulk modulus was typically 6% from the measured one (167 crystals), and the shear modulus 4%, mostly too high (57)."}, "notes": ["The constants are the independent ones, in Voigt's notation, with x along a and y in the plane of a and b.", "The first three moduli are a polycrystal's, as Hill's means of Reuss's and Voigt's bounds, and they give the sound speeds and the Debye temperature. The hydrostatic bulk modulus is a single crystal's, in the limit of zero pressure. The minimum conductivity is Cahill's estimate of what vibrations alone would carry in the same solid fully disordered, at high temperature, and isn't the crystal's.", "An elastically stable crystal can still have unstable vibrations.", "The remaining notes are on the crystal's structure and ground state.", "r²SCAN puts Cu's and Ag's filled d levels too high, so such a compound's gap is typically 0.6 to 1.1 eV too narrow, and can close."], "structure": {"origin_choice": 2, "cell": {"a": 4.065, "c": 9.12}, "sites": [["Ag", "2a", 0.75, 0.25, 0], ["Sr", "2c", 0.25, 0.25, 0.345], ["S", "2c", 0.25, 0.25, 0.8066], ["F", "2b", 0.75, 0.25, 0.5]], "relaxed_in": "r²SCAN", "starting_structure": "a calculated one from the Materials Project"}, "values": {"bulk_modulus_GPa": 64.8, "shear_modulus_GPa": 31.7, "young_modulus_GPa": 81.8, "poisson_ratio": 0.29, "elastically_stable": true, "elastic_constants_GPa": {"C11": 122, "C12": 37.7, "C13": 46.9, "C33": 83.2, "C44": 33.7, "C66": 29.8}, "density_g_per_cm3": 5.43, "hydrostatic_bulk_modulus_GPa": 64.1, "bulk_modulus_bounds_GPa": [64.1, 65.5], "shear_modulus_bounds_GPa": [31.0, 32.4], "universal_anisotropy_index": 0.26, "bulk_over_shear_modulus": 2.04, "young_moduli_along_x_y_z_GPa": [93.8, 93.8, 55.6], "linear_compressibilities_along_x_y_z_per_TPa": [4.1, 4.1, 7.4], "longitudinal_sound_speed_km_per_s": 4.44, "transverse_sound_speed_km_per_s": 2.42, "mean_sound_speed_km_per_s": 2.7, "debye_temperature_K": 302, "minimum_lattice_thermal_conductivity_W_per_m_K": 0.73}, "ground_state": {"method": "r²SCAN", "program": "dft", "energy_above_hull_meV_per_atom": 0, "magnetic_order": "none"}, "run_times": {"this_property": ["r²SCAN relaxation in a fixed cell for the elastic constants, 2 runs (8 atoms, 128 k-points): 17 s (5 steps) and 20 s (6 steps) on 16 vCPUs (AMD EPYC).", "r²SCAN relaxation in a fixed cell for the elastic constants, 2 runs (8 atoms, 128 k-points, 4 steps): 32 to 39 s each on 4 vCPUs (AMD EPYC).", "Together these used 15 vCPU-minutes."]}}